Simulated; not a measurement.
{"material": "P4₂/mnm V₈N(100) on Fdd2 Y₃Ge₅(001)", "family": "joints between two conductors", "design": {"substrate": "Y3Ge5", "film": "V8N", "fit": 1}, "method": "One abrupt interface between two stoichiometric slabs in vacuum, at 0 K, with the film strained to the substrate. Each crystal was relaxed beforehand in r²SCAN+rVV10 in VASP. The learned potential PET-MAD ranked its faces and endings, and with D3 chose the arrangement, and but for a ferromagnet set the film's thinning and inner displacements and each slab's far face, which DFT holds as they are. r²SCAN+rVV10 in our DFT code (PAW, 480 eV, dipole correction) relaxed up to 6 Å on each side of the interface, and the same atoms of each slab alone, for up to three pairs of endings. The values are those of the pair with the highest work of separation less what its two cuts cost in the potential.", "check_against_measurements": {"summary": "The works were compared with published values for 30 pairs. The 6 pairs of solid elements, whose values rest on estimated surface energies, were 0.27 J/m² off (root mean square), but the 24 of a metal on a carbide, nitride or boride, mostly measured as liquid drops and then raised by 28% (the median by which the solid metals' calculated surface energies exceed their liquids' measured surface tensions), were 1.3 J/m² too high on average, and their differences hardly beat predicting none (1.15 against 1.26 J/m²). The work functions of 41 faces, nearly all of elements, were 0.31 eV off, and 0.11 eV too low on average. Works between other compounds, and the distance, are unchecked. About a fifth of the library was added after this comparison: most of its magnets, ordered alloys and semimetals, every crystal of over 24 atoms, and those with Pr, Nd or a noble gas.", "properties": {"work of separation": {"bar": "missed, with an error in a change of 1.18 J/m², against a bar of 0.45 and 1.44 for predicting no change", "least_change_taken_as_resolved": "1.45 J/m²"}, "contact potential": {"bar": "missed, with an error in a change of 0.41 eV, against a bar of 0.30 and 0.82 for predicting no change", "least_change_taken_as_resolved": "0.45 eV"}}}, "known_limit": "Where a line on other endings gives only their values, their warnings weren't printed. Such an ending may have a field, charge in its bands, next to no gap or rearranged atoms, as about half of those in a test of junctions did.", "warnings": ["Nothing tests whether the two crystals would react, or whether this interface could be grown. Other faces, endings or oxygen contents can give very different values."], "substrate": {"formula": "Y3Ge5", "space_group": "Fdd2", "lattice_lengths_A": [5.744, 17.311, 13.691], "face": "(001)", "cells_in_the_ending": 1, "outer_planes_before_relaxing": "Ge₂, Ge at 0.5 Å, Y₃ at 1.4 Å, Ge₂ at 2.5 Å", "bare_work_function_eV": 4.41}, "film": {"formula": "V8N", "space_group": "P4_2/mnm", "lattice_lengths_A": [8.673, 8.673, 2.954], "face": "(100)", "cells_in_the_ending": 1, "outer_planes_before_relaxing": "V₂, V₂ at 0.4 Å, N at 1.4 Å, V₃ at 2.4 Å", "bare_work_function_eV": 4.91}, "fit": "2 cells of V₈N(100) on 1 of Y₃Ge₅(001), with [001] along [100], in 49.7 Å² and 86 atoms; the film is strained by −0.2% and −2.8% in the plane and +1.7% along its normal", "values": {"work_of_separation_J_per_m2": 3.66, "shortest_distance_across_A": 2.43, "contact_potential_eV": 0.51}, "standard_errors": {}, "definitions": {"work_of_separation_J_per_m2": "The energy to part the interface into two relaxed slabs, with the film still strained.", "shortest_distance_across_A": "The shortest distance between an atom of the substrate and one of the film.", "contact_potential_eV": "The film's work function less the substrate's, on the bare faces that join."}, "search": ["the learned potential PET-MAD, with D3's dispersion, relaxed 30 placings of 3 pairs of endings, and has a work of separation of 3.84 J/m² for this one", "Y₃Ge₅ ends, before relaxing and in one cell of its face, in Ge₂, Ge at 0.5 Å, Y₃ at 1.4 Å, Ge₂ at 2.5 Å", "V₈N ends, before relaxing and in one cell of its face, in V₂, V₂ at 0.4 Å, N at 1.4 Å, V₃ at 2.4 Å"], "other_endings": ["in the same DFT with V₈N ending in V₂, V₂ at 2.0 Å, V₂ at 2.2 Å, which ranks 0.34 J/m² behind: contact potential −0.41 eV and work of separation 3.52 J/m²", "in the same DFT with V₈N ending in V₂, N at 1.0 Å, V₃ at 2.0 Å, V at 2.4 Å, which ranks 1.03 J/m² behind: contact potential −0.31 eV and work of separation 2.83 J/m²"], "bonding": "shortest distance across 2.43 Å (V–Ge, the film's atom first); contacts within 1.17 times their covalent radii and 0.7 Å of both atoms' shortest: V–Ge 20.1 per nm² at 2.43–2.92 Å, V–Y 4.0 per nm² at 3.18–3.37 Å", "structure": {"cell_A": [[5.744, 0.0, 0.0], [-2.872, 8.656, 0.0], [0.0, 0.0, 40.32]], "symbols": "Ge Ge Y Y Y Ge Ge Ge Ge Ge Y Y Y Ge Ge Ge Ge Ge Y Y Y Ge Ge Ge Ge Ge Y Y Y Ge Ge Ge V V V V N V V V V V V V V N V V V V V V V V N V V V V V V V V N V V V V V V V V N V V V V V V V V N V V V V", "substrate_atoms": 32, "positions_from_the_learned_potential_A": [[1.44, 7.07, 7.28], [1.44, 1.6, 7.28], [-1.39, 7.3, 8.32], [4.27, 1.35, 8.3], [1.44, 4.33, 8.52], [-1.44, 4.33, 9.18], [1.61, 7.37, 9.71], [1.26, 1.29, 9.71], [2.96, 2.83, 10.77], [-0.09, 5.83, 10.76], [-0.04, 2.88, 11.85], [2.91, 5.78, 11.84], [2.87, 0.0, 11.93], [0.0, 0.0, 12.74], [2.53, 3.21, 13.25], [0.35, 5.45, 13.25], [-1.43, 7.14, 14.19], [4.3, 1.51, 14.19], [1.52, 7.21, 15.26], [1.36, 1.42, 15.24], [4.3, 4.35, 15.34], [1.44, 4.35, 16.16], [-1.01, 7.58, 16.73], [3.85, 1.01, 16.71], [-0.05, 2.82, 17.44], [2.88, 5.84, 17.58], [2.85, 2.95, 18.68], [0.03, 5.72, 18.89], [2.84, 8.62, 18.74], [2.86, 0.14, 19.46], [0.0, 2.73, 19.83], [2.93, 5.7, 20.04], [1.5, 4.11, 33.04], [0.06, 5.93, 32.62], [1.5, 8.03, 32.54], [2.93, 1.52, 32.39], [4.37, 2.73, 31.74], [0.06, 3.65, 30.64], [1.5, 5.85, 30.58], [0.06, 7.97, 30.48], [4.37, 1.36, 30.28], [0.06, 5.63, 28.59], [1.5, 3.65, 28.37], [2.94, 1.55, 28.25], [1.5, 7.98, 28.25], [0.06, 6.99, 27.24], [1.5, 5.99, 26.25], [0.06, 3.75, 26.22], [4.37, 1.66, 26.1], [0.06, 8.34, 25.88], [1.5, 3.97, 24.22], [0.06, 5.99, 24.05], [1.51, 8.11, 23.88], [2.93, 1.67, 23.83], [4.36, 2.63, 22.78], [0.06, 3.76, 22.02], [1.43, 5.9, 21.96], [0.08, 7.93, 21.76], [4.33, 1.33, 21.36], [4.37, 4.11, 33.04], [2.94, 5.93, 32.62], [-1.37, 8.03, 32.54], [0.06, 1.52, 32.39], [1.49, 2.73, 31.74], [2.93, 3.65, 30.64], [-1.37, 5.85, 30.58], [2.94, 7.97, 30.48], [1.5, 1.36, 30.28], [2.94, 5.63, 28.59], [4.37, 3.65, 28.37], [0.06, 1.55, 28.25], [-1.37, 7.98, 28.25], [2.94, 6.99, 27.24], [-1.37, 5.99, 26.25], [2.93, 3.75, 26.22], [1.5, 1.66, 26.1], [2.94, 8.34, 25.88], [4.36, 3.97, 24.23], [2.94, 5.99, 24.01], [-1.38, 8.11, 23.87], [0.06, 1.67, 23.82], [1.5, 2.63, 22.78], [2.93, 3.73, 21.94], [-1.3, 5.91, 21.95], [2.95, 7.97, 21.83], [1.5, 1.33, 21.35]], "relaxed_positions_A": [[1.44, 7.07, 7.28], [1.44, 1.6, 7.28], [-1.39, 7.3, 8.32], [4.27, 1.35, 8.3], [1.44, 4.33, 8.52], [-1.44, 4.33, 9.18], [1.61, 7.37, 9.71], [1.26, 1.29, 9.71], [2.96, 2.83, 10.77], [-0.09, 5.83, 10.76], [-0.04, 2.88, 11.85], [2.91, 5.78, 11.84], [2.87, 0.0, 11.93], [0.0, 0.0, 12.74], [2.53, 3.21, 13.25], [0.35, 5.45, 13.25], [-1.43, 7.14, 14.19], [4.3, 1.51, 14.19], [1.52, 7.24, 15.25], [1.35, 1.41, 15.24], [4.3, 4.35, 15.34], [1.44, 4.35, 16.11], [-1.04, 7.54, 16.72], [3.85, 1.04, 16.75], [-0.05, 2.83, 17.45], [2.87, 5.83, 17.54], [2.83, 2.96, 18.75], [0.07, 5.75, 18.9], [2.84, 8.59, 18.8], [2.84, 0.16, 19.53], [0.01, 2.72, 19.86], [2.97, 5.73, 20.01], [1.52, 4.13, 33.09], [0.09, 5.95, 32.67], [1.53, 8.05, 32.59], [2.96, 1.54, 32.45], [4.39, 2.74, 31.79], [0.08, 3.67, 30.7], [1.53, 5.87, 30.63], [0.09, 7.99, 30.54], [4.4, 1.38, 30.33], [0.09, 5.65, 28.64], [1.53, 3.67, 28.42], [2.96, 1.57, 28.3], [1.53, 7.99, 28.3], [0.09, 7.01, 27.29], [1.53, 6.02, 26.3], [0.1, 3.78, 26.28], [4.4, 1.69, 26.15], [0.09, 8.36, 25.92], [1.54, 4.0, 24.26], [0.1, 6.02, 24.07], [1.54, 8.12, 23.92], [2.96, 1.67, 23.86], [4.4, 2.67, 22.83], [0.1, 3.8, 22.06], [1.49, 5.92, 21.93], [0.14, 7.95, 21.83], [4.36, 1.36, 21.43], [4.39, 4.13, 33.09], [2.96, 5.95, 32.67], [-1.35, 8.05, 32.59], [0.08, 1.54, 32.45], [1.52, 2.74, 31.79], [2.96, 3.67, 30.7], [-1.35, 5.87, 30.63], [2.96, 7.99, 30.54], [1.52, 1.38, 30.33], [2.96, 5.65, 28.64], [4.4, 3.67, 28.42], [0.09, 1.57, 28.3], [-1.35, 7.99, 28.3], [2.96, 7.01, 27.29], [-1.35, 6.02, 26.3], [2.97, 3.77, 26.28], [1.53, 1.69, 26.15], [2.97, 8.36, 25.93], [4.41, 4.01, 24.26], [2.98, 6.02, 24.06], [-1.34, 8.12, 23.92], [0.1, 1.67, 23.86], [1.55, 2.67, 22.82], [2.98, 3.79, 22.01], [-1.24, 5.93, 21.93], [2.99, 7.95, 21.91], [1.54, 1.37, 21.42]], "largest_force_eV_per_A": 0.07}, "run_times": ["structure search with the learned potential PET-MAD and D3 (86 atoms): 194 s on 16 vCPUs (AMD EPYC).", "r²SCAN+rVV10 relaxation of a slab in our DFT code, 7 runs (32 to 86 atoms): 53 to 231 s each on 16 vCPUs (AMD EPYC, Intel Xeon).", "r²SCAN+rVV10 single point of a slab in our DFT code, 7 runs (32 to 86 atoms): 24 to 343 s each on 16 vCPUs (AMD EPYC, Intel Xeon)."]}